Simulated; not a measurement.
{"formula": "CaAcAsTe", "space_group": "R3m", "property": "spin–orbit splittings at the band edges", "method": {"name": "r²SCAN with spin–orbit coupling", "program": "dft", "known_error": "In our tests on 11 semiconductors with no atom heavier than tellurium, r²SCAN's split-off energies were typically 5% under the measured ones (in Carrier and Wei, arXiv:cond-mat/0403409), while its gaps are usually too narrow, and its spin splittings have had only one test against measurement (Sakano et al., arXiv:1205.3005)."}, "notes": ["The bands, and so the gap, were made self-consistent with spin–orbit coupling, with no atom moved.", "Coordinates of k are in the reciprocal axes of the conventional cell.", "The remaining notes are on the crystal's structure and ground state.", "Without spin–orbit coupling, a narrow gap in r²SCAN+rVV10 of a compound of Sb, Te, Hg or Tl can be too wide as well as too narrow.", "With spin–orbit coupling a gap in r²SCAN+rVV10 is usually too narrow, so it needn't be nearer the real one than the gap without."], "values": {"r²SCAN_gap_without_the_coupling_eV": 1.22, "r²SCAN_gap_with_the_coupling_eV": 1.04, "valence_top_at": "near k = (0, 0.02, 0.01)", "conduction_bottom_at": "near k = (0.01, 0.49, 1.01)", "valence_spin_splitting_meV": 18, "valence_spin_splitting_coefficient_α_eV_Å": 0.05, "conduction_spin_splitting_meV": 7, "conduction_spin_splitting_coefficient_α_eV_Å": 0.3}, "structure": {"cell": {"a": 4.526, "c": 22.117}, "sites": [["Ca", "3a", 0, 0, 0], ["Ac", "3a", 0, 0, 0.4823], ["As", "3a", 0, 0, 0.7405], ["Te", "3a", 0, 0, 0.2477]], "relaxed_in": "r²SCAN+rVV10", "starting_structure": "a calculated one from the Alexandria database"}, "ground_state": {"method": "r²SCAN+rVV10", "program": "dft", "energy_above_hull_meV_per_atom": 49, "magnetic_order": "none"}, "notes_on_the_results": {"notes": ["Without the coupling, neither edge is a threefold level that lies clear of the other bands, so no split-off energy is given.", "Spins at the valence edge: the next level's spin isn't opposed to the edge's. The edge and the nearest level with an opposed spin lie 18 meV apart. The edge lies 0.025 Å⁻¹ from Γ, where time reversal makes them meet, and 5.9 meV higher than the band there. Near Γ they part by 2αk, with a linear coefficient α of 0.05 eV Å across [0 0 1] and next to nothing along it. The spins circle round the point at right angles to k, in Rashba's pattern. Their component along any one axis makes up at most 52% of their squared length, with each direction of k weighted by its splitting squared. Rashba's pattern makes up 98% of the spins' squared length, with the same weights.", "Spins at the conduction edge: the band's two branches lie 6.5 meV apart. The edge lies 0.011 Å⁻¹ from the zone-boundary point k = (0, 0.5, 1), where time reversal makes them meet, and 1.5 meV lower than the band there. Near that point they part by 2αk, with a linear coefficient α of 0.30 eV Å along [1 0 0] and next to nothing across it. The spins keep mostly to one axis, roughly along [1 3 −1]. Their component along it makes up 98% of their squared length, with each direction of k weighted by its splitting squared. The points that are equivalent to it, or nearly, have other axes, and over them all the share is 38%. Rashba's pattern makes up 57% of the spins' squared length, with the same weights."]}, "run_times": {"this_property": ["r²SCAN single point, 2 runs (4 atoms): 7 s (64 k-points) and 13 s (256 k-points) on 4 vCPUs (Intel Xeon).", "r²SCAN single point with band energies, 3 runs (4 atoms, 64 k-points): from 13 s (bands at 15 k-points) to 20 s (bands at 68 k-points) on 4 vCPUs (Intel Xeon), summing to 47 s.", "r²SCAN+SOC single point with band energies (4 atoms, 64 k-points, with a search for the band edges over many further k-points): 2.1 min on 16 vCPUs (Intel Xeon).", "Together these used 38 vCPU-minutes."]}}